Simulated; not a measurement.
{"formula": "LaAu3In4", "space_group": "P4/mmm", "property": "electron–phonon coupling and superconductivity", "method": {"name": "Harmonic phonons and their coupling to the electrons by linear response in PBEsol, with spin–orbit coupling, and then the isotropic Eliashberg equations, with an assumed μ* of 0.13, the conventional value (arXiv:cond-mat/9604124), which we take at the phonons' root mean square energy", "program": "dft", "known_error": "In our tests on 11 heavy superconductors it gave 0.4 to 3.4 times the measured transition temperatures, and typically 0.8 times."}, "notes": ["The mesh of phonons stands for a supercell 13 Å wide. The electrons' smearing of 0.4 eV, with which the phonons were calculated, can hide a weak charge-density wave. For the sums over the Fermi surface, the phonons and their coupling were interpolated onto a much denser mesh.", "Our own script gets the gap at 0 K, which is Δ and not 2Δ, from the isotropic transition by Mitrović's fit, the coherence length from that gap, and the penetration depth from λ and the plasma energy, as means over directions for a crystal without defects.", "It's in PBEsol since we don't run r²SCAN's linear response with spin–orbit coupling."], "caution": "Some of these results are doubtful; see the notes after them.", "structure": {"cell": {"a": 4.527, "c": 9.305}, "sites": [["La", "1a", 0, 0, 0], ["Au", "1b", 0, 0, 0.5], ["Au", "2h", 0.5, 0.5, 0.1437], ["In", "4i", 0, 0.5, 0.3191]], "relaxed_in": "r²SCAN", "starting_structure": "a calculated one from the Alexandria database"}, "values": {"electron_phonon_coupling_lambda": 0.49, "lambda_by_the_element_that_moves": {"La": 0.1, "Au": 0.22, "In": 0.17}, "three_lowest_branches_share_of_lambda_percent": 31, "most_strongly_coupled_share_of_the_zone_that_gives_half_of_lambda_percent": 42, "superconducting_temperature_K": 0.47, "superconducting_temperature_at_other_mu_star_K": {"0.10": 0.82, "0.16": 0.24}, "superconducting_temperature_anisotropic_K": 0.48, "superconducting_temperature_by_mcmillans_formula_K": 0.55, "superconducting_temperature_by_allen_and_dynes_formula_K": 0.56, "superconducting_gap_meV": 0.071, "london_penetration_depth_nm": 48, "coherence_length_nm": 1400, "sommerfeld_coefficient_with_phonon_enhancement_mJ_per_K2_per_mol_of_formula_units": 12, "states_of_both_spins_at_fermi_level_per_eV_per_atom": 0.43, "plasma_energy_eV": 5.0, "root_mean_square_fermi_speed_1e6_m_per_s": 0.72, "coupling_weighted_logarithmic_mean_phonon_energy_meV": 7.0, "coupling_weighted_root_mean_square_phonon_energy_meV": 9.4, "lambda_times_mean_square_phonon_energy_meV2": 43, "phonon_energy_below_which_half_of_lambda_lies_meV": 7.2, "highest_phonon_energy_meV": 22}, "ground_state": {"method": "r²SCAN", "program": "dft", "energy_above_hull_meV_per_atom": 2, "magnetic_order": "none"}, "notes_on_the_results": {"notes": ["The values aren't for the structure given, but for the one to which it relaxes again in PBEsol without spin–orbit coupling, where its volume is 2.2% smaller.", "The anisotropic transition temperature is from equations that let the gap vary over the Fermi surface, and follow the density of states away from the Fermi level. At a quarter of that temperature, the middle 90% of the states at the Fermi level have gaps of 0.063 to 0.083 meV, a spread of 27% of their mean. With a transition under 1 K, that spread is unsure, and isn't among the values.", "With an eighth of the points on the mesh for the Fermi surface, λ comes out within 1%, and the transition within 0.1 K. The full mesh's density of states is within 3% of the converged one. The phonons' own mesh wasn't refined. At q = (0, 0, 0.5), q = (0.5, 0, 0.5) and q = (0.5, 0.5, 0.5) in the reciprocal axes of the cell that is given, where a distortion would double the primitive cell, the phonons are merely interpolated, so an instability there could be missed."]}, "run_times": {"this_property": ["PBEsol single point, 2 runs (8 atoms): 12 s (75 k-points) and 33 s (486 k-points) on 4 vCPUs (Intel Xeon).", "PBEsol relaxation (8 atoms, 192 k-points, 5 steps): 31 s on 4 vCPUs (Intel Xeon).", "PBEsol+SOC DFPT electron–phonon coupling with its ground state, Boltzmann resistivity and Eliashberg equations (8 atoms, 216 k-points, 8-point q-mesh, 4,096-point fine k- and q-mesh): 2.1 h on 60 vCPUs (Intel Xeon).", "Together these used 123 vCPU-hours."]}}